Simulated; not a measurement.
{"material": "amorphous Al₀.₇Ta₀.₃O₁.₈ on GaN", "family": "amorphous insulators on GaN and silicon carbide", "design": {"channel": "GaN", "host": "Al", "guest": "Ta", "share": 0.3, "nitrogen": 0}, "what": "one cell of amorphous Al₀.₇Ta₀.₃O₁.₈", "formula": "Al28Ta12O72", "method": "Quenched from the melt with the learned potential PET-MAD, which also gave the vibrations, and relaxed with its cell in r²SCAN (our DFT code). The gap with vibrations is from one snapshot, so its difference from the gap at rest is noisy. A gap is at Γ. It passes over one filled level for every 20 anions, and up to as many empty ones that are spread over fewer than ten atoms. The number of empty levels that are passed over is 4 in r²SCAN, 4 in HSE06, and in dielectric-dependent PBE0 4 at rest and 3 in the snapshot. So those four gaps may not all end on the same level. With 3 empty levels passed over in each, and the same filled ones, the gaps would be 4.39, 5.59, 7.04 and 6.62 eV. Our DFT code is version 0.2.0, and VASP is version 6.6.1, in our patched build r10. PET-MAD gives forces in two ways, as the gradient of its energy and by a quicker direct prediction, which needn't agree with it. This cell was quenched with the gradient, and the glasses in the method's own check against measurements with the direct forces. The optical permittivity is from r²SCAN in VASP.", "check_against_measurements": {"summary": "Barriers for holes were compared with 18 photoemission values from three groups, mostly of simple oxides on GaN. A change of insulator within one group's values was 0.63 eV off, against 1.03 eV for predicting no change, but among the metal oxides alone it was hardly better than predicting no change. Barriers for electrons failed the same check (1.6 eV off, no better than no change), and oxynitrides, the interface's own dipole and the other properties are unchecked.", "properties": {"barrier for holes": {"bar": "missed, with an error in a change of 0.63 eV, where 0.5 was allowed and predicting no change gives 1.03", "least_change_taken_as_resolved": "0.65 eV"}}, "failed": {"barrier for electrons": "an error in a change of 1.63 eV, against a bar of 0.50 and 1.60 for predicting no change"}}, "known_limit": "Against 12 measured cases on GaN and SiC, ten of this method's conduction edges were within about 0.8 eV, as often high as low. MgO's was about 3 eV too low, and that of an oxide of Al and Ti 1.5 eV too high. So a change in the barrier for electrons between insulators was no better than predicting none.", "caveats": ["By our own rule, a cell is partly crystallised if its cations' strongest Bragg peak is over half a perfect crystal's. Glassy ones have 0.15 to 0.4 of it, and some lie between.", "The hybrid's gaps of these glasses can miss those of real films by about 2 eV either way. Silica's is 9.9 eV against a measured 8.9 (Afanas'ev and Stesmans, 2000), and MgO's barriers on GaN are 2.3 eV for holes and 0.1 for electrons, against a measured 1.2 and 2.8 (Supardan and colleagues, 2019)."], "quench_ps": 13.8, "partly_crystallised": false, "density_g_cm3": 4.805, "optical_permittivity_zz": 3.159, "gap_ev": {"r2scan": 4.548, "hse06": 5.716, "dielectric_dependent_pbe0": 7.146, "dielectric_dependent_pbe0_with_vibrations": 6.621}, "cations": {"Al": {"anions_around": 4.393, "median_bond_angstrom": 1.8}, "Ta": {"anions_around": 5.833, "median_bond_angstrom": 1.989}}, "largest_force_left_ev_angstrom": 0.052, "structure_from_learned_potential": {"lattice_angstrom": [[11.262, 0.0, 0.0], [0.0, 11.262, 0.0], [0.0, 0.0, 11.262]], "sites_fractional": [["O", 0.4558, 0.4413, 0.4354], ["Al", 0.864, 0.9641, 0.9966], ["Al", 0.6687, 0.214, 0.252], ["Al", 0.1608, 0.3354, 0.3026], ["Al", 0.9497, 0.1558, 0.2077], ["O", 0.4365, 0.4439, 0.1951], ["O", 0.5502, 0.0689, 0.681], ["O", 0.2601, 0.1377, 0.037], ["Al", 0.7927, 0.2863, 0.8531], ["O", 0.3499, 0.8359, 0.0582], ["O", 0.372, 0.6595, 0.4463], ["Ta", 0.9562, 0.0567, 0.7089], ["Al", 0.5341, 0.3355, 0.8569], ["O", 0.0337, 0.3634, 0.3976], ["O", 0.8714, 0.367, 0.9598], ["O", 0.2398, 0.4558, 0.3872], ["O", 0.2684, 0.6444, 0.2095], ["O", 0.934, 0.7486, 0.2877], ["O", 0.7864, 0.8938, 0.3936], ["Al", 0.2651, 0.8004, 0.1908], ["Ta", 0.3635, 0.5501, 0.3045], ["Ta", 0.8152, 0.7918, 0.7641], ["Al", 0.7838, 0.7296, 0.3762], ["Al", 0.4221, 0.7512, 0.9443], ["O", 0.5577, 0.8719, 0.2358], ["O", 0.2502, 0.7472, 0.6501], ["Ta", 0.7762, 0.4856, 0.6174], ["O", 0.1141, 0.5235, 0.9384], ["O", 0.6629, 0.3383, 0.1504], ["Al", 0.616, 0.0929, 0.9959], ["O", 0.642, 0.7317, 0.4491], ["Al", 0.1964, 0.992, 0.746], ["O", 0.9019, 0.8138, 0.0404], ["O", 0.3459, 0.1728, 0.7924], ["O", 0.3381, 0.848, 0.3221], ["O", 0.5045, 0.9937, 0.4093], ["Ta", 0.546, 0.1117, 0.5207], ["O", 0.3309, 0.5178, 0.6259], ["Ta", 0.8478, 0.0349, 0.4418], ["O", 0.7138, 0.9808, 0.9789], ["Al", 0.9715, 0.5058, 0.4426], ["O", 0.8757, 0.9589, 0.5928], ["Al", 0.5877, 0.7363, 0.1712], ["Al", 0.6152, 0.7347, 0.605], ["O", 0.9756, 0.017, 0.329], ["O", 0.967, 0.154, 0.5526], ["O", 0.5207, 0.6145, 0.6481], ["O", 0.4727, 0.8136, 0.5669], ["Al", 0.2482, 0.145, 0.1934], ["Al", 0.3357, 0.9976, 0.0231], ["O", 0.6846, 0.8503, 0.6873], ["O", 0.8608, 0.1703, 0.7796], ["O", 0.132, 0.8719, 0.194], ["O", 0.1221, 0.5648, 0.6924], ["O", 0.5528, 0.2186, 0.3604], ["Al", 0.0327, 0.2938, 0.5435], ["O", 0.1818, 0.3298, 0.5906], ["O", 0.5545, 0.6954, 0.0234], ["O", 0.9833, 0.5595, 0.1198], ["O", 0.7311, 0.7109, 0.2238], ["O", 0.2724, 0.3754, 0.8108], ["O", 0.3037, 0.2492, 0.3016], ["O", 0.7077, 0.1234, 0.5073], ["O", 0.1252, 0.2898, 0.9564], ["O", 0.6474, 0.4277, 0.5442], ["O", 0.1624, 0.4057, 0.1642], ["O", 0.7562, 0.6892, 0.8791], ["Al", 0.4953, 0.4679, 0.5901], ["Al", 0.33, 0.2861, 0.6804], ["Al", 0.2796, 0.2472, 0.9233], ["O", 0.0789, 0.8299, 0.4592], ["O", 0.104, 0.1172, 0.7541], ["O", 0.0823, 0.9059, 0.6882], ["O", 0.4995, 0.662, 0.2744], ["O", 0.4739, 0.0433, 0.9513], ["O", 0.3235, 0.9869, 0.6566], ["Al", 0.4197, 0.2982, 0.3929], ["Ta", 0.8826, 0.6857, 0.1372], ["Al", 0.0383, 0.8711, 0.3131], ["Ta", 0.2235, 0.5344, 0.8179], ["O", 0.9474, 0.7246, 0.687], ["O", 0.745, 0.6433, 0.6532], ["O", 0.5833, 0.4626, 0.9478], ["O", 0.9252, 0.0755, 0.0792], ["O", 0.8081, 0.1617, 0.3006], ["O", 0.3405, 0.6356, 0.8802], ["O", 0.2754, 0.9621, 0.8769], ["O", 0.9241, 0.3249, 0.1662], ["O", 0.0892, 0.5954, 0.4868], ["O", 0.3599, 0.0328, 0.1883], ["Al", 0.5021, 0.0148, 0.2439], ["Al", 0.3813, 0.6796, 0.6055], ["Al", 0.6641, 0.5963, 0.9618], ["Ta", 0.4321, 0.9924, 0.7808], ["O", 0.43, 0.3068, 0.9782], ["O", 0.894, 0.9329, 0.8336], ["O", 0.7499, 0.4045, 0.7591], ["O", 0.9303, 0.4158, 0.5782], ["O", 0.7626, 0.553, 0.0766], ["O", 0.6487, 0.2296, 0.9056], ["Al", 0.198, 0.489, 0.5457], ["Al", 0.5201, 0.3889, 0.0803], ["O", 0.4818, 0.3587, 0.7113], ["O", 0.5948, 0.1109, 0.157], ["Al", 0.8017, 0.3986, 0.097], ["Ta", 0.093, 0.7492, 0.6007], ["Ta", 0.4749, 0.7986, 0.3947], ["Ta", 0.0499, 0.4008, 0.0462], ["O", 0.8387, 0.583, 0.4342], ["O", 0.1048, 0.1889, 0.2406], ["O", 0.4094, 0.2243, 0.5383], ["O", 0.4724, 0.8372, 0.8241]]}, "structure_after_r2scan": {"lattice_angstrom": [[11.474, 0.081, 0.015], [0.081, 11.023, 0.131], [0.015, 0.131, 11.147]], "sites_fractional": [["O", 0.4655, 0.443, 0.4287], ["Al", 0.86, 0.9646, 0.9962], ["Al", 0.6694, 0.2156, 0.2489], ["Al", 0.1605, 0.3316, 0.2989], ["Al", 0.9496, 0.1557, 0.2072], ["O", 0.4354, 0.4385, 0.1952], ["O", 0.5449, 0.0711, 0.6819], ["O", 0.2605, 0.1406, 0.0358], ["Al", 0.7943, 0.2901, 0.8552], ["O", 0.3531, 0.836, 0.0637], ["O", 0.3668, 0.6588, 0.448], ["Ta", 0.9553, 0.0557, 0.7141], ["Al", 0.5404, 0.3399, 0.8565], ["O", 0.0386, 0.3628, 0.3972], ["O", 0.8739, 0.3728, 0.958], ["O", 0.2494, 0.4449, 0.3853], ["O", 0.2653, 0.6455, 0.2111], ["O", 0.9316, 0.7518, 0.2944], ["O", 0.7818, 0.895, 0.403], ["Al", 0.2638, 0.8045, 0.1939], ["Ta", 0.3661, 0.5515, 0.3033], ["Ta", 0.8118, 0.7977, 0.7474], ["Al", 0.7776, 0.7318, 0.3802], ["Al", 0.4241, 0.7494, 0.95], ["O", 0.5554, 0.879, 0.2411], ["O", 0.2523, 0.7185, 0.6824], ["Ta", 0.7777, 0.4869, 0.6098], ["O", 0.1159, 0.5343, 0.9292], ["O", 0.6666, 0.3448, 0.1495], ["Al", 0.6156, 0.0904, 0.9928], ["O", 0.6347, 0.7314, 0.4489], ["Al", 0.1941, 0.9821, 0.7513], ["O", 0.9075, 0.8153, 0.0418], ["O", 0.3413, 0.1758, 0.7894], ["O", 0.3344, 0.8527, 0.325], ["O", 0.5012, 0.994, 0.4165], ["Ta", 0.5442, 0.1173, 0.5208], ["O", 0.3314, 0.5006, 0.6196], ["Ta", 0.8446, 0.0371, 0.4462], ["O", 0.7121, 0.9745, 0.9805], ["Al", 0.9733, 0.5062, 0.4408], ["O", 0.8742, 0.9518, 0.6017], ["Al", 0.5896, 0.7435, 0.1737], ["Al", 0.607, 0.7336, 0.6065], ["O", 0.9699, 0.0157, 0.3329], ["O", 0.9641, 0.1501, 0.5526], ["O", 0.5186, 0.6057, 0.6482], ["O", 0.4642, 0.8099, 0.5711], ["Al", 0.2457, 0.1403, 0.1934], ["Al", 0.3417, 0.0005, 0.0249], ["O", 0.6758, 0.8549, 0.6806], ["O", 0.8647, 0.1744, 0.7821], ["O", 0.1326, 0.8785, 0.1998], ["O", 0.1166, 0.5546, 0.6821], ["O", 0.5449, 0.2141, 0.3488], ["Al", 0.0342, 0.2902, 0.5455], ["O", 0.1793, 0.3227, 0.5927], ["O", 0.5596, 0.7011, 0.0258], ["O", 0.9839, 0.561, 0.1219], ["O", 0.7305, 0.7155, 0.2268], ["O", 0.279, 0.3864, 0.8132], ["O", 0.2994, 0.2421, 0.3007], ["O", 0.7042, 0.127, 0.5076], ["O", 0.1266, 0.2944, 0.9472], ["O", 0.6538, 0.4222, 0.5388], ["O", 0.1599, 0.4044, 0.1579], ["O", 0.7576, 0.6989, 0.8724], ["Al", 0.5035, 0.4597, 0.5839], ["Al", 0.3317, 0.2979, 0.6789], ["Al", 0.2826, 0.2533, 0.9214], ["O", 0.0861, 0.8268, 0.4663], ["O", 0.1013, 0.1091, 0.7562], ["O", 0.0851, 0.8883, 0.7012], ["O", 0.4964, 0.6653, 0.2722], ["O", 0.4753, 0.0436, 0.9495], ["O", 0.3163, 0.9818, 0.6572], ["Al", 0.414, 0.3027, 0.383], ["Ta", 0.8829, 0.688, 0.1424], ["Al", 0.0392, 0.8691, 0.3195], ["Ta", 0.2285, 0.5488, 0.8106], ["O", 0.941, 0.7161, 0.6698], ["O", 0.7396, 0.6462, 0.649], ["O", 0.5879, 0.4689, 0.946], ["O", 0.9186, 0.0781, 0.0776], ["O", 0.8064, 0.1633, 0.3016], ["O", 0.3461, 0.6285, 0.8959], ["O", 0.2769, 0.9613, 0.8817], ["O", 0.9267, 0.3244, 0.1658], ["O", 0.0935, 0.592, 0.4756], ["O", 0.3654, 0.0359, 0.1882], ["Al", 0.5035, 0.0279, 0.2494], ["Al", 0.3799, 0.6712, 0.6077], ["Al", 0.6687, 0.6043, 0.96], ["Ta", 0.4259, 0.9933, 0.779], ["O", 0.4366, 0.3087, 0.9761], ["O", 0.8907, 0.9311, 0.8339], ["O", 0.7506, 0.4082, 0.7567], ["O", 0.9308, 0.4128, 0.5771], ["O", 0.7663, 0.559, 0.0762], ["O", 0.6538, 0.2305, 0.9059], ["Al", 0.1973, 0.4815, 0.5407], ["Al", 0.5232, 0.3917, 0.0787], ["O", 0.4891, 0.3538, 0.71], ["O", 0.5987, 0.1134, 0.1529], ["Al", 0.8059, 0.4017, 0.0978], ["Ta", 0.0935, 0.7366, 0.6085], ["Ta", 0.4699, 0.8021, 0.3959], ["Ta", 0.0508, 0.4051, 0.0375], ["O", 0.8386, 0.5823, 0.437], ["O", 0.1036, 0.1835, 0.2392], ["O", 0.4098, 0.2324, 0.5348], ["O", 0.4706, 0.8347, 0.8242]]}, "run_times": ["r²SCAN and HSE06 on the channel's crystal in our DFT code (4 atoms): 11 s on 16 vCPUs (Intel Xeon).", "melt and quench of the insulator on the channel with PET-MAD, 10 runs (289 atoms): 720 to 1,688 s each on 16 vCPUs (AMD EPYC, Intel Xeon).", "r²SCAN relaxation of the stack in our DFT code, 10 runs (379 atoms): 298 to 665 s each on 16 vCPUs (AMD EPYC, Intel Xeon).", "melt, quench and vibrations of the glass with PET-MAD, on its energy's gradient, 6 runs (112 atoms): 3,404 to 3,529 s each on 4 vCPUs (AMD EPYC).", "r²SCAN relaxation of the glass in our DFT code, 6 runs (112 atoms): 133 to 341 s each on 16 vCPUs (AMD EPYC, Intel Xeon).", "levels of the glass in our DFT code, once with HSE06 and twice with dielectric-dependent PBE0, 6 runs (112 atoms): 190 to 817 s each on 16 vCPUs (AMD EPYC, Intel Xeon)."]}